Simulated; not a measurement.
{"formula": "Ba12V4O19", "space_group": "C2/m", "property": "surface energy and work function", "of": {"face": "(1 1 0)", "terminations": ["Ba4O, with 2 O at 1.11 Å beneath it as cut", "O, with 2 O at 1.10 Å beneath it as cut"]}, "method": {"name": "r²SCAN on a slab", "program": "dft", "known_error": "In our r²SCAN tests on four faces of Fe and Ni, work functions were 0.25 to 1.0 eV too low, and Fe's mean surface energy matched measurement; other magnets' are untested."}, "notes": ["The slab was started in the crystal's magnetic order, and no other was tried at the face.", "The surface stress is rough: in our test on one face of a metal, it went from 0.8 to 1.9 N/m with the mesh and the thickness.", "The moments are sizes, for each element's outermost atoms, however deep those lie. Each is within a sphere whose radius is about 0.4 of its atom's shortest bond, so a change in that bond at the face changes the value by that alone.", "The cut breaks 27.3 Ba–O (2.63 to 3.19 Å) bonds per nm², for the two new faces together.", "The slab's two sides differ, so its energy and stress are their means, and any pair of numbers is in the order of the terminations.", "The slab's atoms weren't shaken in DFT, so any distortion that orders the orbitals at the face may have been missed. In our tests with a U on six faces whose ions have a choice of orbitals, shaking lowered two surface energies, by 12 and 23%.", "The slab is bare and stoichiometric. A learned potential (PET-OMat) chose its cut and starting positions, from which r²SCAN relaxed it, with its middle held. A reconstruction may have been missed, and no other thickness was tried.", "The remaining notes are on the crystal's structure and ground state.", "Without a U, r²SCAN can turn an insulating oxide or halide with moments into a metal.", "r²SCAN can give a metal moments that are too large, or that the real one lacks, and can choose the wrong order."], "caution": "Some of these results are doubtful; see the notes after them.", "structure": {"cell": {"a": 10.249, "b": 11.905, "c": 10.278, "beta": 89.77}, "sites": [["Ba", "4g", 0, 0.245, 0], ["Ba", "4h", 0, 0.2385, 0.5], ["Ba", "4i", 0.0743, 0, 0.7535], ["Ba", "4i", 0.2427, 0, 0.427], ["Ba", "4i", 0.2485, 0, 0.0727], ["Ba", "4i", 0.4284, 0, 0.7604], ["V", "8j", 0.2492, 0.2499, 0.2529], ["O", "2a", 0, 0, 0], ["O", "2b", 0, 0.5, 0], ["O", "2c", 0, 0, 0.5], ["O", "8j", 0.1128, 0.1535, 0.2477], ["O", "8j", 0.1137, 0.3454, 0.7349], ["O", "8j", 0.2459, 0.3479, 0.3874], ["O", "8j", 0.2476, 0.3434, 0.114]], "relaxed_in": "r²SCAN", "starting_structure": "a calculated one from the Materials Project", "slab": {"atoms": 70, "thickness_A": 15.5, "surface_cell": {"a": 7.85, "b": 10.28, "gamma": 89.8}}}, "values": {"mean_surface_energy_J_per_m2": 0.65, "work_function_eV": [2.38, 2.06], "mean_tensile_surface_stress_averaged_over_directions_N_per_m": 0.4, "outer_atoms_move_out_from_slab_middle_A": [{"Ba": {"least": -0.38, "greatest": 0.01}, "O": -0.06}, {"O": -0.47}], "moment_within_spheres_of_topmost_atoms_μB": [{"V": 1.25}, {"V": 0.01}], "their_moment_within_spheres_in_the_crystal_μB": [{"V": 0.85}, {"V": 0.85}]}, "ground_state": {"method": "r²SCAN", "program": "dft", "energy_above_hull_meV_per_atom": 16, "magnetic_order": "ferromagnetic", "kind_of_order_is_decided_in_this_method": false}, "notes_on_the_results": {"notes": ["Those differ slightly, which adds to the error of any difference between the runs, and can by itself fail a check.", "Relaxing moves O atoms by up to 1.1 Å, so the values are of a face that has rearranged, and may no longer end as it was cut.", "Relaxed in a learned potential, the crystal itself gains a little by distorting, which may have lowered this surface energy by up to 0.04 J/m².", "In r²SCAN+U (U = 1 eV on V) the crystal is a metal. Here it's relaxed and cut without the U, which our slabs keep only for closed shells, or for magnets with a clear gap. The slab's d or f electrons may still have settled in other orbitals than the crystal's, which isn't checked directly.", "Another cut of this face gives 0.61 J/m², as the mean of its two sides.", "The remaining notes are on the crystal's structure and ground state.", "The magnetic order is undecided, since the lowest states are too close to rank with confidence."]}, "run_times": {"this_property": ["The learned potential PET-OMat, first guess at the structure, which DFT may not use (35 atoms): 10 s on 4 vCPUs (AMD EPYC).", "The learned potential PET-OMat, screening and relaxations of candidate slabs, 4 runs: from 1.8 min (at most 96 atoms, 1 face) to 5.8 min (at most 96 atoms, 7 faces) on 16 vCPUs, summing to 16 min.", "r²SCAN relaxation in a fixed cell (70 atoms, 15 k-points, spin-polarised, cell with vacuum, 9 steps): 21 s on one H100 GPU.", "r²SCAN relaxation in a fixed cell, 3 runs (spin-polarised, cell with vacuum): from 3.5 min (70 atoms, 16 k-points, 11 steps) to 27 min (70 atoms, 20 k-points, 11 steps) on 16 vCPUs, summing to 37 min.", "r²SCAN single point, 6 runs (spin-polarised): from 75 s (35 atoms, 49 k-points, cell with vacuum) to 7.4 min (70 atoms, 42 k-points, cell with vacuum) on 16 vCPUs, summing to 27 min.", "r²SCAN single point, 2 runs (35 atoms, spin-polarised): 14 s (378 k-points) and 15 s (385 k-points) on one H100 GPU.", "r²SCAN single point with band energies (70 atoms, 30 k-points, bands at 12 k-points, spin-polarised, cell with vacuum): 5.7 min on 16 vCPUs (AMD EPYC).", "r²SCAN relaxation in a fixed cell (70 atoms, 20 k-points, spin-polarised, cell with vacuum, 8 steps): 4.4 min on one H100 GPU.", "r²SCAN single point (70 atoms, 42 k-points, spin-polarised, cell with vacuum): 37 min on 32 vCPUs (Intel Xeon).", "Together these used 43 vCPU-hours and 5.2 min of an H100.", "These runs were for 5 cuts of its faces together."]}}